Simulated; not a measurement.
{"title": "A matched pair for the selective deposition of Ru: RuCp₂, with no inhibitor, on Ru(0001) and on chlorinated Si₃N₄", "precursor": "RuCp₂ [bis(cyclopentadienyl)ruthenium]", "co-reactant": "H₂ [hydrogen]", "series": ["Selective deposition: each precursor, with no inhibitor, on two surfaces. The first is bare Ru(0001), and the second is β-Si₃N₄(0001) with 6.0 Cl and 6.0 NH per nm²", "Selective deposition: RuCp₂ [bis(cyclopentadienyl)ruthenium], with no inhibitor, on two surfaces. The first is bare Ru(0001), and the second is each member in turn"], "method": "Plane-wave PAW DFT, on periodic slabs. Learned potentials quenched any glass and proposed the poses and paths, and r²SCAN+rVV10 refined the lowest, so it gives the structures, bond lengths and charges. The other functionals' energies are single points on those structures, with hybrids only where the slab has a gap. A lower pose or path may exist, and only a few sorts of first reaction were searched.", "known_errors": "Such calculations failed our test of whether they predict a measured selectivity. A kinetic rule, which we fixed beforehand, turned their energies into a call of growth on one surface, on the other, or with no selectivity. It was right for 22 of 50 published cases (44%), where always saying “no selectivity” is right for 25. Of the 25 selective cases it got 6 and had 3 backwards, and it called 9 of the other 25 selective. Where all the functionals agreed it was right for 19 of 38. On 24 further cases it got 11, as does that same guess. This tests the slabs, the energies and that rule together, and says nothing of any one energy's accuracy. The simpler comparisons of rates that are given here weren't tested themselves, and neither they nor the methods' agreement should be read as a forecast of whether or where a film grows. Each surface is one small, ideal patch, which is taken to stay as it is. A rate is that of the most reactive site that was found, however scarce, so a face with few such sites can seem as reactive as one with many. Steps, grain boundaries, dirt, later reactions, the precursor's decomposition in the gas and the growth of nuclei are left out, so a ratio of first steps' rates isn't a film's selectivity. This method's transition states missed our check against measurements: r²SCAN+rVV10 put 18 of 19, mostly of small molecules on silicon and metals, lower against the gas than experiments do, and was off by 0.38 eV on average (76% of their mean size, or 3.7 decades in a rate at 250 °C), and rev-vdW-DF2 by 0.30 eV (59%). A second check judged r²SCAN+rVV10's mean errors by pass marks that we fixed beforehand. Its measurements are mostly of small molecules, and its desorptions mostly of weakly bound ones, near 200 K. The 55 free-energy barriers to desorption from metals were 22% off, mostly too high, which passes, but is no better than guessing one value for all (rev-vdW-DF2 was 30% off, mostly too low, and misses). Without Au and Ag r²SCAN+rVV10's error is 32%, which would miss. The 31 on bare oxides and graphite were 18% off, which passes (rev-vdW-DF2 was 29% off, and misses). The 20 prefactors of desorption were 1.5 decades off, mostly too high, which only just passes, but is no better than guessing one value for all. The 16 free-energy barriers to a first reaction on metals were 26% off, mostly too low, which misses (rev-vdW-DF2 was 26% off, mostly too low, and misses). The 14 free-energy barriers to a layer's decomposition on metals were 51% off, mostly too high, which misses, and is no better than guessing one value for all (rev-vdW-DF2 was 50% off, and misses). The worst was four times too high, in a perfect layer that left its fragments no free site, and 3 more layers gave no value. The 10 chances that a precursor reacts at a collision were 4.2 decades off, too high in 8, which misses, and is no better than guessing one value for all (rev-vdW-DF2 was 4.0 decades off, too high in 8, and misses). About half of those references are our estimates from the dose that saturates a face, whereas the calculation is for its best site. The 12 chances that H₂ or CH₄ reacts at a collision with a metal were 1.6 decades off, too high in 12, which passes (rev-vdW-DF2 was 1.0 decades off, too high in 10, and passes). The 43 full layers' densities were 27% off, which misses. On metals the outcome was right for 42 of 43 molecules that react on heating, and 18 of 27 that leave whole, which misses. Another 5 of its slowest cases hadn't ended. No rate was checked for a precursor of Mo, Ru or Hf, on a native oxide, or for any precursor on a layer.", "definitions": "Energies are electronic ones, in eV, with no zero-point term. A binding energy, a top and a reaction energy count from the surface and the molecule apart, and are negative where they lie lower. A reaction's top is its highest saddle, or what stands in for one, and its products may lie higher still. Its barrier is that top above the whole molecule's bound state, as it's given. No barrier was searched between that state and the gas or a path's start, so the desorption barrier is taken as the binding's size. A reaction's values are those of the site where its path was followed, and its product may lie lower at another. A table of the fastest reaction's rates takes each method's own fastest at each temperature. A star marks what is bound to the surface, and ·H a molecule or ligand that has taken up a hydrogen.", "rates": {"about": "Rates are by transition-state theory, from each named method's energies on r²SCAN+rVV10's structures, with a value for each temperature. The spread is the range of the methods' logarithms. rev-vdW-DF2 and optB88-vdW are close kin, so their agreement shows little. Gases are ideal, with their translation, rigid rotation, symmetry number and spin. Calculated vibrations are r²SCAN+rVV10's harmonic ones, of the whole molecule and of the surface's light atoms that it engages. A small imaginary one counts as real, and any under 50 cm⁻¹ is raised to that. Every site is taken to cover 0.2 nm², to match the calculated one, to ignore its neighbours and to trap each molecule that strikes it while it's empty. Desorption follows from that by detailed balance. “At once” marks a constant over kT/h, about 10¹³ s⁻¹, where this theory fails and no spread is given. A reaction's rate is how fast an unreacted site is converted for good, if that were its only reaction. A product can fall back until its by-product leaves, or until a further step uses it up, which is assumed to take a second. Only the time that a site spends unreacted is counted, so a rate can exceed that step's. An H atom that splits off an arriving molecule on a metal is assumed not to return. The rate includes the wait for a molecule, so it can't exceed the collisions, and methods that all reach that limit may still differ on the barrier. Tunnelling, other conformers and a weakly bound molecule's free gliding are left out, so the spread isn't the whole error. These are single steps on an ideal face, and not rates of growth.", "celsius": [150, 250, 350], "pressures_Pa": {"precursor": 10, "co-reactant": 100}}, "surfaces": {"Ru(0001)": {"is": "bare Ru(0001)", "work_function_eV": {"r²SCAN+rVV10": 5.15}}, "chlorinated Si₃N₄": {"is": "β-Si₃N₄(0001) with 6.0 Cl and 6.0 NH per nm²", "note": "The crystal's own narrow channels run straight through the slab, to its held back. Its lowest empty level lies at its back.", "slab's_band_edges_from_the_vacuum_eV": {"r²SCAN+rVV10": {"highest_filled": -6.46, "lowest_empty": -1.82}, "HSE06-D3(BJ)": {"highest_filled": -7.08, "lowest_empty": -2.04}}}}, "precursor_on_the_clean_surfaces": {"Ru(0001)": {"cell": "1.01 nm², 64 atoms before the gas, 3×3 k-points and 510 eV", "doubts": ["Some of these results are doubtful; see the notes after them."], "whole_molecule": {"held_by": "3 bonds between its Ru and the face's Ru and 6 bonds between its C and the face's Ru", "shortest_distances_Å": {"its Ru to the face's Ru": 2.47, "its C to the face's Ru": 2.13}, "its_most_stretched_bond": "Ru–C, by 111%", "bader_charge_of_the_bound_molecule_e": -0.47, "binding_energy_eV": {"r²SCAN+rVV10": -2.71, "rev-vdW-DF2": -2.33, "optB88-vdW": -2.21, "spread": "0.50 eV (18%)"}, "vibrations": "calculated"}, "fastest_reaction_by_r²SCAN+rVV10_at_250_C": {"equation": "RuCp₂ → C₁₀H₉Ru* + H*, by C–H scission", "doubts": ["Some of these results are doubtful; see the notes after them."], "sort": "scission of one of its C–H bonds", "lengths_at_its_top_Å": {"C–H, parting": 1.55}, "bader_charge_of_the_gas's_atoms_at_its_end_e": -0.76, "vibrations": "calculated", "log10_prefactor_per_second_at_250_C": 12.5, "notes_on_the_results": {"doubts": ["By r²SCAN+rVV10 at 250 °C its H could return within a second, so its rate holds only if that H is carried off."]}}, "notes_on_the_results": {"doubts": ["The bound molecule comes within 2.9 Å of its periodic image, so its energy includes that contact.", "The bound molecule has a bond far longer than in the gas (Ru–C, by 111%), so it's only loosely called whole. Its binding, and the barriers that count from it, are those of a molecule that has already opened or partly come apart."]}}, "chlorinated Si₃N₄": {"cell": "1.50 nm², 141 atoms before the gas, 1×1 k-points and 510 eV", "whole_molecule": {"held_by": "no bond or hydrogen bond, going by distances", "shortest_distances_Å": {"its H to the face's Cl": 2.83}, "bader_charge_of_the_bound_molecule_e": 0.0, "binding_energy_eV": {"r²SCAN+rVV10": -0.45, "rev-vdW-DF2": -0.39, "optB88-vdW": -0.56, "HSE06-D3(BJ)": -0.51, "ωB97M-V": -0.52, "spread": "0.17 eV (38%)"}, "vibrations": "calculated", "desorption": {"log10_prefactor_per_second_at_250_C": 16.2, "log10_rate_constant_per_second": {"r²SCAN+rVV10": [12.2, 13.0, "at once"], "rev-vdW-DF2": [12.8, "at once", "at once"], "optB88-vdW": [10.8, 11.9, 12.5], "HSE06-D3(BJ)": [11.4, 12.3, 12.9], "ωB97M-V": [11.4, 12.3, 12.9], "spread": [2.0, null, null]}}}, "fastest_reaction_by_r²SCAN+rVV10_at_250_C": {"equation": "N–H* + RuCp₂ → N–Ru(C₅H₅)* + CpH", "doubts": ["Some of these results are doubtful; see the notes after them."], "sort": "exchange of its C₅H₅ with the face's N–H", "lengths_at_its_top_Å": {"N–H, parting": 1.5, "H–C, forming": 1.4, "Ru–N, forming": 3.8}, "reaction_energy_with_the_by_product_in_the_gas_eV": {"r²SCAN+rVV10": 3.15, "rev-vdW-DF2": 3.11, "optB88-vdW": 2.9, "HSE06-D3(BJ)": 3.09, "ωB97M-V": 3.1, "spread": "0.25 eV (8%)"}, "vibrations": "calculated", "log10_prefactor_per_second_at_250_C": 12.7, "notes_on_the_results": {"doubts": ["Its saddle is that of one stage of the reaction, and wasn't joined to the reactants and the product, so a higher one may lie on the way."]}}}}, "co_reactant_on_the_clean_surface": {"Ru(0001)": {"cell": "1.01 nm², 64 atoms before the gas, 3×3 k-points and 510 eV", "doubts": ["Some of these results are doubtful; see the notes after them."], "whole_molecule": {"held_by": "2 bonds between its H and the face's Ru", "shortest_distances_Å": {"its H to the face's Ru": 1.7}, "its_most_stretched_bond": "H–H, by 28%", "bader_charge_of_the_bound_molecule_e": -0.07, "binding_energy_eV": {"r²SCAN+rVV10": -0.68, "rev-vdW-DF2": -0.51, "optB88-vdW": -0.43, "spread": "0.25 eV (37%)"}, "vibrations": "calculated", "desorption": {"log10_prefactor_per_second_at_250_C": 14.7, "log10_rate_constant_per_second": {"r²SCAN+rVV10": [7.1, 8.5, 9.5], "rev-vdW-DF2": [9.1, 10.2, 10.9], "optB88-vdW": [10.1, 11.0, 11.6], "spread": [3.0, 2.5, 2.1]}}}, "fastest_reaction_by_r²SCAN+rVV10_at_250_C": {"equation": "H₂ → H* + H*", "doubts": ["Some of these results are doubtful; see the notes after them."], "sort": "scission of its H–H bond", "lengths_at_its_top_Å": {"H–H, parting": 1.17}, "bader_charge_of_the_gas's_atoms_at_its_end_e": -0.56, "barrier_eV": {"r²SCAN+rVV10": 0.02, "rev-vdW-DF2": 0.03, "optB88-vdW": 0.04, "spread": "0.02 eV"}, "top_eV": {"r²SCAN+rVV10": -0.66, "rev-vdW-DF2": -0.48, "optB88-vdW": -0.38, "spread": "0.28 eV (42%)"}, "reaction_energy_eV": {"r²SCAN+rVV10": -1.38, "rev-vdW-DF2": -1.17, "optB88-vdW": -1.04, "spread": "0.34 eV (25%)"}, "vibrations": "calculated", "notes_on_the_results": {"doubts": ["By r²SCAN+rVV10 at 250 °C its H could return within a second, so its rate holds only if that H is carried off."]}}, "log10_rate_of_the_fastest_reaction_per_site_per_second": {"r²SCAN+rVV10": [6.3, 6.2, 6.2], "rev-vdW-DF2": [6.3, 6.2, 6.2], "optB88-vdW": [6.3, 6.2, 6.2], "spread": [0.0, 0.0, 0.0]}, "notes_on_the_results": {"doubts": ["The bound molecule has a bond far longer than in the gas (H–H, by 28%), so it's only loosely called whole."]}}}, "comparison": {"about": "These are calculated steps on ideal slabs, and no forecast of whether or where a film grows, even where the methods agree. A rule that we built on such steps called 22 of 50 published cases of selective deposition rightly (44%), where always saying “no selectivity” gets 25. What follows comes from the same states as the rates above. The precursor's uptake is how often an empty site gains it for at least a second. Where the bound molecule stays that long, every collision is assumed to count, less any that a calculated saddle before that state turns back. Otherwise it's the collisions times the chance of its likeliest reaction that leaves its central atom there. It has a range where a product can fall back or carry that atom off, or where the whole molecule, if it ignored its neighbours, would fill most sites but leaves within a second, as the further step that uses that state up takes a second or no time. Where r²SCAN+rVV10 has a by-product leave within that second, its calculated exit is the further step, and gives no range.", "log10_of_the_precursor's_uptake_on_Ru(0001)_over_that_on_chlorinated Si₃N₄": {"rev-vdW-DF2": [54.5, 44.8, 38.1], "optB88-vdW": [51.8, 42.6, 36.3]}, "at_250_C": "By r²SCAN+rVV10, on Ru(0001) the precursor binds by 2.7 eV and stays, and is assumed to be taken up at every collision, which is an upper limit, as any barrier on its way in is left out. On Ru(0001) its bound state already has a bond far longer than in the gas, and so is partly reacted. On chlorinated Si₃N₄ the precursor is taken up by reacting (N–H* + RuCp₂ → N–Ru(C₅H₅)* + CpH), at under 10^-10 s⁻¹. On chlorinated Si₃N₄ part of that reaction's way has no calculated top, so the rate may be too high. Its calculated uptake is at least tenfold faster on Ru(0001) by all 3 methods."}}